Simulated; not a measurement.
{"fragment": "SiF2", "formula": "SiF2", "face": "CoSi₂(111)", "about": "Part of a network of reactions for the thermal atomic layer deposition of CoSi2 on itself. The slab was cut from the crystal at rev-vdW-DF2's lattice (a = 5.349 Å), and is 10.7 Å thick, with its lowest 50% of atoms held and Si outermost. In rev-vdW-DF2 it had the lowest surface energy of 18 endings of 9 low-index faces that aren't polar, each in its smallest cell, at chemical potentials midway between those of the film's equilibria with its two neighbouring solids. In rev-vdW-DF2's tests of this slab with Cl, CO and an adatom, a finer k-mesh than the energies' moved an energy of adsorption by up to 0.02 eV (1.6%), a wider cell (where the site was the same) by 0.01 eV (1.2%), and more held layers by 0.09 eV (7.5%), where the percentages are of those energies' mean size.", "method": "Plane-wave PAW DFT. rev-vdW-DF2 made the structures and vibrations, from starts that learned potentials proposed, and r²SCAN+rVV10, optB88-vdW and RPBE are single points on those structures. optB88-vdW is close kin to rev-vdW-DF2, so their agreement shows little, and RPBE has no dispersion, so it binds large fragments too weakly. A star marks what is adsorbed. Each fragment is alone in its cell on a clean face, where a film that grows is crowded and rough. Energies are electronic, with no zero-point energy unless they say so. The slab is Co36Si72, with its lowest 54 atoms held, in a cell of 1.12 nm² by 27.5 Å, with a dipole correction. Its k-mesh is 2×2 shifted for structures and 3×3 shifted for energies, which are extrapolated from a Gaussian smearing of 0.2 eV. Each energy had a search for lower electronic states. rev-vdW-DF2's also tested for a magnet, and the other methods have spin only where it found one. Free molecules and solids were relaxed in rev-vdW-DF2 too, in cells and meshes of their own, and each method has one cutoff for them and the slab. Atoms count as bonded within 1.22 times the sum of their covalent radii plus 0.1 Å, and hollows of different stacking aren't told apart. Wavenumbers are with the slab held still, so by the reduced mass the stretch of a bond to one of its atoms is too low, by up to about half where that atom is much the lighter.", "search": "The learned potential PET-MAD relaxed 112 starts, which were made by docking it at random sites. It then tried 64 changes to the lowest. Another learned potential relaxed 144 more starts. DFT relaxed 2 of the proposed structures.", "known_errors": ["Against 9 binding energies of H, O and small molecules on Ru, Rh and Ir, derived from measurements, the mean absolute error was 0.33 eV (29% of the mean size) in rev-vdW-DF2, 0.49 (43%) in r²SCAN+rVV10, 0.33 (29%) in optB88-vdW and 0.29 (25%) in RPBE. In rev-vdW-DF2, all of them were too strong. RPBE's error is mostly that of NH₃ and two alkanes, which it binds too weakly or not at all. In rev-vdW-DF2, 7 differences between them of over 0.2 eV (0.61 on average) were 25% off, and 100% had the right sign. So rev-vdW-DF2 missed our pass mark (0.2 eV and 25%, with differences under 50% off and 85% right in sign). Trends between faces are barely tested. No measured case had a halogen, a precursor or a large ligand, or was on Mo or a compound.", "A random 75 early fragments were searched again, about three times as hard and from another seed. In rev-vdW-DF2 that found a state over 0.1 eV lower (3% of a mean formation energy) in 6 of them, by at most 0.8 eV. The larger ones among them had had about 50 to 65 starts on PET-MAD, where later ones have 112."], "first_starts_that_became_something_else_on_PET-MAD": {"SiF* + F*": 9, "2 F* + Si*": 1}, "adsorption_energy_eV": {"reaction": "SiF2(g) → SiF2*", "rev-vdW-DF2": -2.01, "r²SCAN+rVV10": -2.57, "optB88-vdW": -1.94, "RPBE": -1.59, "range": "0.98 eV, 48% of their mean size (0.63 eV without RPBE)", "signs": "agree"}, "formation_energy_eV": {"reaction": "2 HF(g) + SiH4(g) → SiF2* + 3 H2(g)", "rev-vdW-DF2": -3.1, "r²SCAN+rVV10": -3.43, "optB88-vdW": -3.13, "RPBE": -2.48, "range": "0.95 eV, 31% of their mean size (0.33 eV without RPBE)", "signs": "agree"}, "desorption": {"about": "Whole, by detailed balance with an ideal gas, assuming that every collision sticks with no barrier, on 15 sites a nm². It may react sooner. The adsorbate's atoms vibrate harmonically on a rigid slab, with imaginary modes and those under 50 cm⁻¹ raised to that, which understates the entropy of what is loosely bound.", "°C": [200, 300, 400], "rev-vdW-DF2_zero_point_change_on_adsorbing_eV": 0.06, "free_energy_of_adsorption_at_10_Pa_eV": {"rev-vdW-DF2": [-0.71, -0.46, -0.2], "r²SCAN+rVV10": [-1.27, -1.02, -0.77], "optB88-vdW": [-0.64, -0.39, -0.14], "RPBE": [-0.29, -0.04, 0.21]}, "log10_rate_constant_per_s": {"rev-vdW-DF2": [-3.6, 0.0, 2.4], "r²SCAN+rVV10": [-9.6, -5.0, -1.8], "optB88-vdW": [-2.8, 0.5, 2.9], "RPBE": [0.9, 3.6, 5.5], "range": [10.5, 8.6, 7.3], "range_without_RPBE": [6.8, 5.5, 4.7]}}, "in_rev-vdW-DF2": {"bonded": "Si to 1 Co and 1 Si", "bonds_to_the_slab_Å": {"Si2–Co(s)": [2.19], "Si2–Si(s)": [2.39]}, "own_bonds_Å": {"F1–Si2": 1.61, "Si2–F3": 1.61}, "bader_charge_e": 0.08, "bader_charges_e": {"F1": -0.85, "Si2": 1.78, "F3": -0.85}, "work_function_eV": {"clean": 5.15, "with_it": 5.36}, "d_band_centre_of_the_bonded_atoms_when_clean_eV": -1.26, "largest_move_of_a_slab_atom_Å": 0.2, "wavenumbers_cm-1": "38 95 103 174 205 235 376 829 859", "structure_Å": "F1 0.00 0.00 2.63; Si2 1.25 0.04 1.62; F3 2.50 -0.02 2.64; Co(s) 1.26 -0.54 -0.49; Si(s) 1.27 1.85 0.06"}, "run_times": ["a search for a fragment's poses with the learned potential PET-MAD (111 atoms): 746 s on 16 vCPUs (AMD EPYC).", "relaxations with a learned potential, and not DFT (111 atoms): 16 s on one shared H100.", "rev-vdW-DF2 relaxation of a slab, 3 runs (108 to 111 atoms): 32 to 177 s each on 16 vCPUs (AMD EPYC, Intel Xeon).", "rev-vdW-DF2 single point on a slab, with a search for lower electronic states, 3 runs (108 to 111 atoms): 19 to 499 s each on 16 vCPUs (AMD EPYC, Intel Xeon).", "r²SCAN+rVV10 single point on a slab, with a search for lower electronic states, 2 runs (108 to 111 atoms): 115 to 407 s each on 16 vCPUs (AMD EPYC, Intel Xeon).", "optB88-vdW single point on a slab, with a search for lower electronic states, 2 runs (108 to 111 atoms): 45 to 130 s each on 16 vCPUs (AMD EPYC, Intel Xeon).", "RPBE single point on a slab, with a search for lower electronic states, 2 runs (108 to 111 atoms): 34 to 118 s each on 16 vCPUs (AMD EPYC, Intel Xeon).", "rev-vdW-DF2 force constants of an adsorbate by finite differences in the DFT code (111 atoms): 243 s on 16 vCPUs (AMD EPYC)."]}